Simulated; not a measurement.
{"formula": "Zr3RhIrAuZn3", "space_group": "P-6", "property": "optical response and colour of a metal", "method": {"name": "r²SCAN", "program": "dft", "known_error": "In our tests on 21 metals, its reflectance near 633 nm missed the measured one by 4 percentage points in the median, but by 19 to 28 in copper, TiN and AuAl₂, and in an earlier test by 38 in VN."}, "notes": ["The spectrum is that of independent particles, without local fields or spin–orbit coupling. The free electrons' damping isn't calculated, but taken as 0.1 eV. The transitions between bands are smeared by 0.1 eV, and their lifetimes, which would smooth peaks and dips, are left out.", "A reflectance is a flat surface's at normal incidence, and the colour is that of its mirror reflection in daylight. They and ε are means over polarisations. The film is free-standing and has that mean ε, and the sunlight is AM1.5G. The sphere is far smaller than the wavelength, and a value for a range is a mean over photon energy.", "The lowest plasmon is taken as the first energy at which ε₁ rises through zero with an ε₂ under 2, or under 5 if that zero is sharp. The strongest peak of energy loss can lie far higher. Over 8 eV ε₁ often grazes zero, so the plasmon can be many eV wide, and another zero could have counted. Its energy hasn't been tested against measurement."], "structure": {"cell": {"a": 7.301, "c": 3.361}, "sites": [["Zr", "3j", 0.0719, 0.3349, 0], ["Rh", "1b", 0, 0, 0.5], ["Ir", "1d", "1/3", "2/3", 0.5], ["Au", "1e", "2/3", "1/3", 0], ["Zn", "3k", 0.3916, 0.332, 0.5]], "relaxed_in": "r²SCAN", "starting_structure": "a calculated one from the Open Quantum Materials Database"}, "values": {"unscreened_plasma_energy_of_free_electrons_eV": 3.06, "least_unscreened_plasma_energy_over_polarisations_eV": 2.6, "polarisation_of_plasmon_and_onset": "along c", "lowest_plasmon_eV": 13.32, "interband_onset_eV": null, "reflectance_percent": {"450 nm": 53, "550 nm": 57, "633 nm": 55, "650 nm": 54}, "permittivity_at_633_nm": {"ε1": 5.6, "ε2": 25}, "interband_ε2": {"0.5 eV": 116, "0.75 eV": 60, "1 eV": 33, "1.25 eV": 20, "1.5 eV": 17, "2 eV": 25, "3 eV": 14, "5 eV": 10}, "colour_CIELAB": {"L*": 80, "a*": -3, "b*": 2, "C*": 4}, "sunlight_absorbed_by_an_opaque_piece_percent": 41, "daylight_through_a_10_nm_film_percent": 18, "width_of_hyperbolic_range_eV": 0.0, "absorption_of_a_small_sphere_in_water_um2_per_um3": {"400 to 700 nm": 14, "700 to 1350 nm": 5.9}, "mean_interband_ε2_from_800_to_2500_nm": 43}, "ground_state": {"method": "r²SCAN", "program": "dft", "energy_above_hull_meV_per_atom": 12, "magnetic_order": "none"}, "notes_on_the_results": {"notes": ["The free electrons' plasma energy is 3.06 eV (2.6 across c and 3.8 along c). The plasmon is given for light polarised along c, where the crystal conducts best. That polarisation's ε₁ first rises through zero at 1.56 eV, but with an ε₂ of 17 that is too damped to count as a plasmon. The lowest zero that is sharp, or has little loss, is the plasmon at 13.32 eV.", "Up to 8 eV, the mean ε₂ of the transitions between bands has a local peak of 25 at 2.1 eV. For light polarised along c, the ε₂ of the transitions between bands is already over 1 at 0.3 eV, the lowest energy that is looked at, so no onset is given. A clear window, in which it stays under 1 just above the plasmon, is looked for only where the plasmon lies under 5 eV.", "At 633 nm, by axis, ε is 8.5 + 26i across c and −0.12 + 23i along c.", "Between 0.5 and 5 eV, a small sphere of it in water absorbs with its most prominent peak at 1.40 eV, where its cross-section for each volume is 8.2 μm² per μm³ and ε is −6.2 + 16i for the polarisation that absorbs most. By 5 eV that cross-section has risen further, to 51. The sphere's plasmon needs ε₁ near −3.5 and a small ε₂.", "From 2.90 eV to 3.35 eV, ε₁ is negative for one polarisation and positive for another, and that is the widest of several such stretches. But to count as hyperbolic it has to be larger in size than ε₂ in both, and no such range is 0.05 eV wide. Within that stretch it comes nearest at 3.21 eV, where ε is −2.3 + 12i across c and 2.3 + 13i along c."]}, "run_times": {"this_property": ["r²SCAN single point with independent-particle optics (9 atoms, 468 k-points, 136 bands, k·p interpolation between the k-points): 94 s on 4 vCPUs (AMD EPYC)."]}}